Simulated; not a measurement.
{"material": "amorphous Ti₆₉Bi₃₁ oxide", "nominal_atomic_percent": {"Bi": 10.9, "O": 64.85, "Ti": 24.25}, "how_its_cells_were_made": "The learned potential PET-MAD-S 1.6 cooled 6 melts of about 99 atoms (starting temperature 3400 to 3900 K) at 75 to 87 K/ps, with its pressure corrected to DFT's, to 45% of their starting temperature, and then to 300 K in a few ps. VASP, in r²SCAN+rVV10 without spin, then relaxed each glass's atoms and volume at 0 K. Springs kept the hot anions from pairing. So fast a quench leaves more disorder than a real glass has, and the composition may really crystallise or unmix.", "cells": 6, "density": {"method": "The volume that VASP's r²SCAN+rVV10 gave after the learned potential's quench.", "known_error": "It was 4% from the measured density (root mean square) in 45 oxide glasses and dense films.", "g_per_cm3": 5.75}, "thermal_conductivity": {"method": "Calculated by the harmonic theory of Allen and Feldman, in r²SCAN+rVV10 without spin, by our plane-wave PAW DFT code. That relaxed each cell's atoms again at its volume, to 0.003 eV/Å, and found its force constants by perturbation theory, at 500 eV and Γ. They were interpolated to 4×4×4 wavevectors, with the long-ranged forces of the Born charges. A mode's diffusivity sums its couplings to the others by the heat flux, and we gave that sum's delta function a Gaussian's standard deviation of 1.1 to 1.2 meV, which is four spacings of the lower half of the modes. The modes have Bose–Einstein statistics, and the structure is frozen at every temperature. Anharmonicity, the long free paths of sound waves, any electrons' heat and a film's interfaces are left out.", "known_error": "It usually reads low, and it failed its check on films. For about 55 bulk oxide glasses at room temperature, it gave a median 0.8 of the measured value, and 0.65 to 1.1 for eight in ten. About a quarter of those were measured as diffusivities, which we multiplied by our own heat capacities. For 19 oxide and nitride films the median was 0.8 too, but that range was 0.5 to 1.6, and it predicted the changes between one laboratory's films no better than assuming none. In–Zn and In–Ga–Zn oxides read 0.45 to 0.75, and no oxide of Hf or Zr could be checked. Other temperatures are nearly unchecked, and the cold values can be much lower still, as Si₃N₄'s was at 100 K.", "numerical_tests": "In tests on three to fourteen oxide cells each, other k-points, a higher cutoff or HSE06 moved the value at 300 K by under 2%. Twice the atoms moved Al₂O₃'s by 2%, and SiO₂'s by −1 ± 8%. VASP's force constants, with our own sum, agreed within 3% in two cells.", "at_300_k_w_per_m_k": 0.888, "its_standard_error_over_the_cells": 0.02, "by_cell_at_300_k_w_per_m_k": {"1": 0.803, "2": 0.882, "3": 0.898, "4": 0.857, "5": 0.955, "6": 0.934}, "thermal_diffusivity_at_300_k_mm2_per_s": 0.363, "by_temperature_w_per_m_k": {"100 K": 0.399, "150 K": 0.584, "200 K": 0.721, "250 K": 0.818, "300 K": 0.888, "400 K": 0.975, "500 K": 1.02, "600 K": 1.05}}, "minimum_thermal_conductivity": {"method": "Cahill and Pohl's formula, for comparison, with the speeds of sound from Voigt's averages of VASP's r²SCAN+rVV10 elastic constants. For those a learned potential proposed how the ions follow a strain.", "known_error": "For about 75 oxides and nitrides, the value at 300 K was a median 1.0 times the measured one, and 0.7 to 1.6 for eight in ten. Such cells' Young's moduli average about a fifth under the measured ones, so the speeds are probably a tenth low.", "longitudinal_and_transverse_speeds_km_per_s": [4.61, 2.47], "at_300_k_w_per_m_k": 0.88, "at_high_temperature_w_per_m_k": 0.97}, "thermodynamics": {"method": "Our harmonic sums over the same r²SCAN+rVV10 modes of our DFT code, at constant volume.", "known_error": "They weren't checked against measurements. They leave out anharmonicity, expansion, the glass transition and the configurational entropy.", "heat_capacity_j_per_g_k": {"100 K": 0.178, "150 K": 0.267, "200 K": 0.336, "250 K": 0.388, "300 K": 0.425, "400 K": 0.473, "500 K": 0.5, "600 K": 0.517}, "vibrational_entropy_at_300_k_j_per_k_and_mole_of_atoms": 20.6, "zero_point_energy_mev_per_atom": 67.4}, "vibrations": {"method": "Our sums over the same harmonic r²SCAN+rVV10 modes and Allen–Feldman diffusivities of our DFT code, with the cells pooled. A participation ratio is 1 where all atoms share a mode's energy equally.", "known_error": "They weren't checked against measurements. In four cells of various glasses, VASP's wavenumbers agreed within about 5 cm⁻¹ (root mean square). So small a cell describes the lowest band poorly, and overstates a localised mode's participation ratio.", "columns": ["per cent of the modes", "their mean diffusivity in mm²/s", "per cent of the conductivity at 300 K", "their mean participation ratio at Γ", "per cent of the infrared intensity at Γ, by the Born charges of every cell"], "by_wavenumber_per_cm": {"0 to 50": [2.9, 0.543, 5.7, 0.11, 0.3], "50 to 100": [8.5, 0.328, 9.9, 0.15, 1.5], "100 to 150": [7.7, 0.392, 10.6, 0.38, 3.3], "150 to 200": [8.3, 0.415, 11.7, 0.45, 4.1], "200 to 250": [8.8, 0.399, 11.5, 0.44, 6.2], "250 to 300": [8.3, 0.394, 10.2, 0.44, 8.6], "300 to 350": [7.9, 0.375, 8.9, 0.43, 9.2], "350 to 400": [7.6, 0.354, 7.5, 0.41, 10.4], "400 to 450": [7.3, 0.325, 6.2, 0.38, 9.3], "450 to 500": [6.4, 0.302, 4.7, 0.36, 9.9], "500 to 550": [5.8, 0.287, 3.7, 0.31, 9.4], "550 to 600": [4.9, 0.299, 2.9, 0.31, 9.7], "600 to 650": [3.9, 0.298, 2.1, 0.31, 7.1], "650 to 700": [2.9, 0.287, 1.4, 0.26, 3.5], "700 to 750": [2.6, 0.32, 1.2, 0.26, 2.4], "750 to 800": [2.7, 0.296, 1.0, 0.23, 2.0], "800 to 850": [2.3, 0.234, 0.6, 0.16, 1.7], "850 to 900": [0.9, 0.149, 0.1, 0.08, 1.0], "900 to 950": [0.3, 0.107, 0.0, 0.04, 0.5]}}, "dielectric_response": {"method": "Perturbation theory in r²SCAN+rVV10 by our DFT code, on a shifted 2×2×2 mesh, with the ions' part from the harmonic modes at Γ. One soft mode can dominate that part in a cell, so these are medians over every cell.", "known_error": "These weren't themselves checked against measurements. In 356 oxide cells both constants were a median 2% above those of a method in VASP, whose static constant erred by about 25% against measured oxides. That one was 1.6 to 1.8 times too high for five of nine films with much La or Zr, and only 0.4 to 0.6 of the four highest measured constants, those of Nb₂O₅, SrTa₂O₆, LaLuO₃ and a bismuth borate.", "electronic_dielectric_constant": 5.6, "static_dielectric_constant": 34.4, "mean_born_charges_e": {"Bi": 4.57, "O": -2.71, "Ti": 5.18}}, "run_times": ["r²SCAN+rVV10 relaxation, perturbation theory with a field and Allen–Feldman sums in our DFT code, 6 runs (97 to 102 atoms): 568 to 749 s each on 16 vCPUs (AMD EPYC)."]}